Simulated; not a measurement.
{"formula": "Li4CrSbO6", "space_group": "C2", "property": "band gap and magnetic moments under pressure", "method": {"name": "r²SCAN+U (U = 1 eV on Cr), from cells of slightly less and more volume with the shape and atoms relaxed, at 0 K", "program": "dft", "known_error": "In our tests of r²SCAN on nine mostly stiff crystals without moments, the gap's dE/d ln V was on average 1.0 eV from the measured one and its dE/dP 7 meV per GPa, though a soft crystal's error per GPa can be many times that, and those tests say nothing of a magnet's slopes."}, "notes": ["The slopes leave out spin–orbit coupling, which can change them.", "The remaining notes are on the crystal's structure and ground state.", "In our tests on oxides, the gap in r²SCAN with a U missed measured ones by 0.5 eV on average, and was about as often too wide as too narrow.", "r²SCAN+U can choose the wrong magnetic order, or give one to a crystal that really has none."], "values": {"gap_slope_with_pressure_meV_per_GPa": 31.3, "gap_slope_with_log_volume_eV": -3.38, "least_direct_gap_slope_with_log_volume_eV": -3.4, "log_moment_slope_with_log_volume": 0.08, "hydrostatic_bulk_modulus_GPa": 108}, "structure": {"cell": {"a": 5.131, "b": 8.875, "c": 5.121, "beta": 109.59}, "sites": [["Li", "2a", 0, 0, 0], ["Li", "2a", 0, 0.3186, 0], ["Li", "2a", 0, 0.6728, 0], ["Li", "2b", 0, 0.1613, 0.5], ["Cr", "2b", 0, 0.8293, 0.5], ["Sb", "2b", 0, 0.4952, 0.5], ["O", "4c", 0.2235, 0.661, 0.7329], ["O", "4c", 0.2455, 0.4857, 0.272], ["O", "4c", 0.2475, 0.8391, 0.2695]], "relaxed_in": "r²SCAN+U (U = 1 eV on Cr)", "starting_structure": "a calculated one from the Open Quantum Materials Database"}, "ground_state": {"method": "r²SCAN+U", "program": "dft", "energy_above_hull_meV_per_atom": 0, "band_gap_eV": 3.67, "band_gap_with_spin_orbit_eV": 3.68, "magnetic_order": "antiferromagnetic"}, "notes_on_the_results": {"notes": ["With 2% less and more volume (steps of 0.02 in ln V), and the shape and atoms relaxed, in the same magnetic order, the pressure changes by +2.26 and −2.06 GPa, which is a bulk modulus of 108 GPa. Each 1% of volume changes a by 0.28%, b by 0.28% and c by 0.44%, and the angles too.", "The r²SCAN+U gap changes by +68 meV when squeezed and by −68 meV when stretched, so dE/d ln V is −3.38 eV and dE/dP is 31.3 meV per GPa.", "The least direct gap changes by +68 meV when squeezed and by −68 meV when stretched, so its dE/d ln V is −3.40 eV and its dE/dP is 31.5 meV per GPa.", "The integral of the spin density's size, which is 0.27 μB per atom, changes by −0.15% when squeezed and by +0.15% when stretched, so d ln m/d ln V is 0.08."]}, "run_times": {"this_property": ["r²SCAN+U relaxation in a fixed cell, 9 runs (24 atoms, 192 k-points, spin-polarised): from 82 s (4 steps) to 2.2 min (5 steps) on 16 vCPUs (Intel Xeon), summing to 16 min.", "r²SCAN+U single point with band energies, 3 runs (24 atoms, 192 k-points, spin-polarised): from 43 s (bands at 52 k-points) to 71 s (bands at 72 k-points) on 16 vCPUs (Intel Xeon), summing to 2.9 min.", "Together these used 5.0 vCPU-hours."]}}